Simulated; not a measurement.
{"formula": "RbCdPO4", "space_group": "P2_1/m", "property": "phonon spectrum", "method": {"name": "harmonic phonons by finite displacements in r²SCAN", "program": "The DFT code for the forces and phonopy 4.13 for the interpolation, with our own scripts for the force constants and sums", "known_error": "In our tests of r²SCAN on insulators without moments, the highest optical frequency at Γ, without any longitudinal shift, was typically 1.3% from the measured one (91 crystals) and the entropy at 298 K 1.2% (62), with nine in ten within about 6 and 4%, but one soft polar mode was 30% too low."}, "notes": ["The force constants are from frozen waves at 8 distinct wavevectors, on a superlattice that is at least 10 Å across.", "The LO–TO splitting is from Born charges and ε∞ found by perturbation theory with r²SCAN.", "The optical frequencies at Γ are without the shift of the longitudinal modes.", "The sums over the modes are given whether or not the crystal survives to each temperature, and leave out anharmonicity and thermal expansion.", "An instability between the calculated wavevectors could be missed, as could a weak one to a uniform strain.", "The Debye temperature is that of a Debye spectrum with the same mean frequency, and can lie far from the usual one, which rests on the sound waves.", "The dispersion's lines are in the reciprocal axes of the conventional cell, and run from Γ up to the wave that doubles the primitive cell. A point with * is interpolated, which is least sure for the lowest branches, and can make a real mode imaginary. At ζ = 0 the longitudinal modes have their shift for that direction.", "Wavevectors q are in the reciprocal axes of the conventional cell.", "The remaining notes are on the crystal's structure and ground state.", "The gap in r²SCAN is typically 20 to 30% too narrow, by our tests."], "values": {"has_imaginary_modes": false, "highest_frequency_cm-1": 1095, "optical_frequencies_at_gamma_cm-1": [45, 63, 63, 66, 79, 85, 87, 100, 115, 125, 145, 146, 148, 151, 181, 191, 215, 229, 229, 230, 258, 378, 408, 453, 483, 518, 535, 553, 559, 584, 592, 907, 908, 926, 949, 1022, 1029, 1040, 1051], "highest_longitudinal_frequency_at_gamma_cm-1": 1095, "frequencies_at_zone_boundary_cm-1": {"q = (0, 0, 1/2)": [28, 36, 48, 51, 52, 70, 72, 73, 92, 99, 102, 106, 121, 142, 148, 153, 155, 179, 215, 225, 230, 230, 232, 259, 379, 406, 454, 484, 519, 534, 557, 560, 593, 593, 907, 908, 927, 948, 1019, 1032, 1044, 1091], "q = (1/2, 0, 1/2)": [35, 35, 45, 48, 68, 80, 83, 92, 94, 104, 111, 124, 128, 134, 158, 160, 161, 162, 223, 224, 231, 233, 239, 242, 382, 404, 452, 463, 519, 534, 557, 569, 591, 609, 906, 909, 928, 947, 1033, 1043, 1047, 1087], "q = (1/2, 0, 0)": [35, 38, 64, 64, 70, 72, 78, 79, 89, 110, 114, 125, 126, 134, 154, 158, 159, 160, 224, 224, 231, 238, 239, 240, 380, 405, 453, 466, 519, 534, 548, 573, 592, 611, 906, 909, 927, 948, 1038, 1048, 1059, 1074], "q = (0, 1/2, 0)": [44, 44, 52, 52, 70, 70, 80, 80, 103, 103, 114, 114, 134, 134, 141, 141, 182, 182, 207, 207, 238, 238, 248, 248, 404, 404, 468, 468, 540, 540, 554, 554, 586, 586, 904, 904, 984, 984, 1018, 1018, 1044, 1044], "q = (1/2, 1/2, 1/2)": [52, 52, 73, 73, 84, 84, 95, 95, 101, 101, 111, 111, 141, 141, 152, 152, 171, 171, 216, 216, 232, 232, 252, 252, 404, 404, 452, 452, 531, 531, 558, 558, 597, 597, 904, 904, 963, 963, 1039, 1039, 1047, 1047], "q = (0, 1/2, 1/2)": [54, 54, 64, 64, 66, 66, 88, 88, 101, 101, 112, 112, 127, 127, 148, 148, 178, 178, 207, 207, 237, 237, 250, 250, 408, 408, 468, 468, 535, 535, 553, 553, 585, 585, 904, 904, 972, 972, 1015, 1015, 1057, 1057], "q = (1/2, 1/2, 0)": [56, 56, 69, 69, 75, 75, 100, 100, 101, 101, 114, 114, 143, 143, 149, 149, 170, 170, 218, 218, 228, 228, 256, 256, 402, 402, 452, 452, 530, 530, 558, 558, 597, 597, 904, 904, 963, 963, 1040, 1040, 1049, 1049]}, "dispersion_cm-1": {"(ζ, 0, 0)": {"ζ = 0": [0, 0, 0, 45, 63, 66, 69, 79, 85, 87, 100, 115, 125, 146, 148, 151, 155, 181, 191, 215, 229, 230, 258, 288, 378, 408, 453, 483, 518, 535, 558, 559, 593, 609, 908, 908, 926, 949, 1029, 1040, 1046, 1095], "ζ = 1/4*": [22, 34, 40, 52, 67, 73, 81, 82, 83, 93, 114, 118, 130, 136, 151, 154, 156, 172, 195, 220, 230, 232, 251, 271, 379, 406, 454, 473, 519, 535, 551, 569, 591, 611, 905, 910, 927, 948, 1038, 1040, 1049, 1087], "ζ = 1/2": [35, 38, 64, 64, 70, 72, 78, 79, 89, 110, 114, 125, 126, 134, 154, 158, 159, 160, 224, 224, 231, 238, 239, 240, 380, 405, 453, 466, 519, 534, 548, 573, 592, 611, 906, 909, 927, 948, 1038, 1048, 1059, 1074]}, "(0, ζ, 0)": {"ζ = 0": [0, 0, 0, 60, 63, 63, 66, 85, 87, 100, 109, 115, 125, 145, 146, 148, 164, 181, 191, 215, 229, 229, 258, 262, 384, 408, 453, 483, 535, 539, 553, 559, 584, 593, 907, 908, 949, 998, 1022, 1029, 1040, 1051], "ζ = 1/4*": [21, 26, 50, 62, 64, 66, 83, 83, 93, 95, 112, 120, 121, 141, 142, 148, 173, 183, 191, 222, 225, 234, 251, 258, 393, 408, 457, 478, 537, 540, 553, 557, 584, 590, 905, 906, 962, 996, 1020, 1024, 1041, 1048], "ζ = 1/2": [44, 44, 52, 52, 70, 70, 80, 80, 103, 103, 114, 114, 134, 134, 141, 141, 182, 182, 207, 207, 238, 238, 248, 248, 404, 404, 468, 468, 540, 540, 554, 554, 586, 586, 904, 904, 984, 984, 1018, 1018, 1044, 1044]}, "(0, 0, ζ)": {"ζ = 0": [0, 0, 0, 45, 63, 63, 66, 79, 85, 87, 100, 115, 130, 146, 148, 151, 155, 181, 215, 228, 229, 230, 234, 258, 378, 408, 453, 485, 518, 535, 558, 559, 593, 595, 907, 908, 926, 949, 1023, 1029, 1040, 1093], "ζ = 1/4*": [18, 22, 46, 46, 59, 59, 69, 74, 90, 93, 100, 112, 127, 145, 148, 152, 155, 180, 215, 226, 230, 230, 233, 258, 379, 407, 453, 484, 519, 535, 557, 560, 593, 594, 907, 908, 927, 948, 1020, 1031, 1042, 1092], "ζ = 1/2": [28, 36, 48, 51, 52, 70, 72, 73, 92, 99, 102, 106, 121, 142, 148, 153, 155, 179, 215, 225, 230, 230, 232, 259, 379, 406, 454, 484, 519, 534, 557, 560, 593, 593, 907, 908, 927, 948, 1019, 1032, 1044, 1091]}}, "density_of_states": {"bin_width_cm-1": 100, "percent_of_modes": [22, 22, 13, 2, 8, 13, 1, 0, 0, 10, 10]}, "mean_frequency_cm-1": 386, "mean_frequency_by_element_cm-1": {"Rb": 82, "Cd": 121, "P": 618, "O": 471}, "debye_temperature_of_the_mean_frequency_K": 741, "widest_gap_cm-1": 290, "branch_groups": [{"branches": 18, "range_cm-1": [0, 183], "kinetic_energy_percent": {"O": 33, "Rb": 33, "Cd": 27}}, {"branches": 6, "range_cm-1": [189, 291], "kinetic_energy_percent": {"O": 65, "Cd": 19, "P": 15}}, {"branches": 2, "range_cm-1": [378, 411], "kinetic_energy_percent": {"O": 99}}, {"branches": 2, "range_cm-1": [448, 485], "kinetic_energy_percent": {"O": 98}}, {"branches": 2, "range_cm-1": [518, 540], "kinetic_energy_percent": {"O": 77, "P": 22}}, {"branches": 2, "range_cm-1": [548, 573], "kinetic_energy_percent": {"O": 81, "P": 18}}, {"branches": 2, "range_cm-1": [582, 612], "kinetic_energy_percent": {"O": 81, "P": 19}}, {"branches": 2, "range_cm-1": [902, 910], "kinetic_energy_percent": {"O": 97}}, {"branches": 2, "range_cm-1": [926, 998], "kinetic_energy_percent": {"O": 58, "P": 42}}, {"branches": 4, "range_cm-1": [1015, 1095], "kinetic_energy_percent": {"O": 57, "P": 43}}], "zero_point_energy_meV_per_atom": 71.9, "vibrational_free_energy_meV_per_atom": {"50 K": 71, "100 K": 68, "200 K": 54, "298 K": 32, "600 K": -70, "1000 K": -259}, "vibrational_entropy_J_per_K_mol_atoms": {"50 K": 3.4, "100 K": 9.1, "200 K": 18.1, "298 K": 24.8, "600 K": 39.2, "1000 K": 51.1}, "isochoric_heat_capacity_J_per_K_mol_atoms": {"50 K": 5.8, "100 K": 10.6, "200 K": 15.4, "298 K": 18.3, "600 K": 22.4, "1000 K": 23.9}, "isochoric_specific_heat_at_298_K_J_per_g_K": 0.437, "mean_on_site_force_constant_N_per_m": {"Rb": 39, "Cd": 135, "P": 960, "O": 302}, "rms_displacement_along_one_axis_at_298_K_Å": {"Rb": 0.138, "Cd": 0.112, "P": 0.101, "O": 0.127}, "rms_displacement_along_one_axis_at_0_K_Å": {"Rb": 0.052, "Cd": 0.042, "P": 0.045, "O": 0.065}, "rms_displacement_by_axis_at_298_K_Å": {"Rb": {"a": 0.158, "b": 0.14, "c": 0.111}, "Cd": {"a": 0.093, "b": 0.128, "c": 0.108}, "P": {"a": 0.089, "b": 0.11, "c": 0.099}, "O": {"a": 0.114, "b": 0.138, "c": 0.125}}}, "structure": {"cell": {"a": 5.472, "b": 5.72, "c": 7.348, "beta": 107.5}, "sites": [["Rb", "2e", 0.1961, 0.25, 0.4342], ["Cd", "2e", 0.289, 0.25, 0.9664], ["P", "2e", 0.7377, 0.25, 0.8423], ["O", "2e", 0.9025, 0.25, 0.7053], ["O", "2e", 0.9149, 0.25, 0.0489], ["O", "4f", 0.4467, 0.5348, 0.1909]], "relaxed_in": "r²SCAN", "starting_structure": "a calculated one from the Alexandria database"}, "ground_state": {"method": "r²SCAN", "program": "dft", "energy_above_hull_meV_per_atom": 0, "magnetic_order": "none"}, "notes_on_the_results": {"notes": ["The zone's boundary is listed only where a wave doubles the cell. The softest mode there has 65% of its kinetic energy on Cd and 18% on O, and moves the atoms mostly along b. Cd moves furthest."]}, "run_times": {"this_property": ["r²SCAN single point, 27 runs (14 atoms, 48 k-points): 24 to 30 s each on 4 vCPUs (Intel Xeon), summing to 12 min.", "r²SCAN single point, 83 runs (28 atoms, 24 k-points): 6 to 69 s each on 16 vCPUs, summing to 19 min.", "r²SCAN DFPT permittivity and Born charges with their ground state (14 atoms, 48 k-points, further k-points of its own for the field's response): 20 s on 16 vCPUs (Intel Xeon).", "phonopy, phonon spectrum and thermal properties from given force constants (14 atoms): 9 s on 4 vCPUs (Intel Xeon).", "phonopy, phonon density of states from given force constants (14 atoms): 3 s on 4 vCPUs (Intel Xeon).", "phonopy, phonon dispersion from given force constants (14 atoms): 1 s on 4 vCPUs (Intel Xeon).", "Together these used 5.9 vCPU-hours."]}}